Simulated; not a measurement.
{"formula": "BiIn4SnS8", "space_group": "R3m", "property": "optical response and colour of a metal", "method": {"name": "r²SCAN+rVV10", "program": "dft", "known_error": "In our tests on 21 metals, its reflectance near 633 nm missed the measured one by 4 percentage points in the median, but by 19 to 28 in copper, TiN and AuAl₂, and in an earlier test by 38 in VN."}, "notes": ["The spectrum is that of independent particles, without local fields or spin–orbit coupling. The free electrons' damping isn't calculated, but taken as 0.1 eV. The transitions between bands are smeared by 0.1 eV, and their lifetimes, which would smooth peaks and dips, are left out.", "A reflectance is a flat surface's at normal incidence, and the colour is that of its mirror reflection in daylight. They and ε are means over polarisations. The film is free-standing and has that mean ε, and the sunlight is AM1.5G. The sphere is far smaller than the wavelength, and a value for a range is a mean over photon energy. The dip is the lowest clear local minimum from 390 to 750 nm, and its place is only rough.", "The lowest plasmon is taken as the first energy at which ε₁ rises through zero with an ε₂ under 2, or under 5 if that zero is sharp. The strongest peak of energy loss can lie far higher. Over 8 eV ε₁ often grazes zero, so the plasmon can be many eV wide, and another zero could have counted. Its energy hasn't been tested against measurement."], "values": {"unscreened_plasma_energy_of_free_electrons_eV": 2.12, "least_unscreened_plasma_energy_over_polarisations_eV": 1.73, "polarisation_of_plasmon_and_onset": "along c", "lowest_plasmon_eV": 15.45, "interband_onset_eV": 0.71, "reflectance_percent": {"450 nm": 30, "550 nm": 25, "633 nm": 29, "650 nm": 28}, "permittivity_at_633_nm": {"ε1": 9.8, "ε2": 3.8}, "dip_in_reflectance": {"wavelength_nm": 530, "reflectance_percent": 24}, "interband_ε2": {"0.5 eV": 0.02, "0.75 eV": 1.1, "1 eV": 2.8, "1.25 eV": 0.47, "1.5 eV": 0.72, "2 eV": 4.2, "3 eV": 4.7, "5 eV": 10}, "colour_CIELAB": {"L*": 58, "a*": 6, "b*": -5, "C*": 8}, "sunlight_absorbed_by_an_opaque_piece_percent": 75, "daylight_through_a_10_nm_film_percent": 64, "width_of_hyperbolic_range_eV": 0.09, "absorption_of_a_small_sphere_in_water_um2_per_um3": {"400 to 700 nm": 5.2, "700 to 1350 nm": 2.4}, "mean_interband_ε2_from_800_to_2500_nm": 1.2}, "structure": {"cell": {"a": 7.706, "c": 20.819}, "sites": [["Bi", "3a", 0, 0, 0], ["In", "3a", 0, 0, 0.3701], ["In", "9b", 0.1669, 0.8331, 0.8343], ["Sn", "3a", 0, 0, 0.632], ["S", "3a", 0, 0, 0.2348], ["S", "3a", 0, 0, 0.7742], ["S", "9b", 0.1579, 0.8421, 0.0918], ["S", "9b", 0.1752, 0.8248, 0.5743]], "relaxed_in": "r²SCAN+rVV10", "starting_structure": "a calculated one from the Alexandria database"}, "ground_state": {"method": "r²SCAN+rVV10", "program": "dft", "energy_above_hull_meV_per_atom": 109, "magnetic_order": "none"}, "notes_on_the_results": {"notes": ["The free electrons' plasma energy is 2.12 eV (1.7 across c and 2.7 along c). The plasmon is given for light polarised along c, where the crystal conducts best. That polarisation's ε₁ first rises through zero at 0.79 eV, but with an ε₂ of 3.5 that is too damped to count as a plasmon. With such a loss a zero counts only if its width is under a fifth of its energy, and this one's width is 0.27 eV, which depends on the assumed damping. The lowest zero that is sharp, or has little loss, is the plasmon at 15.45 eV. By axis, the lowest plasmons are: 0.56 eV across c and none under 8 eV (a zero at 0.79 eV is too damped) along c.", "Up to 8 eV, the mean ε₂ of the transitions between bands has local peaks of 2.8 at 1.0 eV, 4.3 at 2.1 eV and 12 at 4.6 eV. For light polarised along c, the ε₂ of the transitions between bands first reaches 1 at 0.71 eV. A clear window, in which it stays under 1 just above the plasmon, is looked for only where the plasmon lies under 5 eV.", "At 633 nm, depending on the polarisation, it reflects 26% across c and 33% along c, a contrast of 6 points by the unrounded values.", "Between 0.5 and 5 eV, a small sphere of it in water absorbs with its most prominent peak at 0.70 eV, where its cross-section for each volume is 9.6 μm² per μm³ and ε is −3.3 + 3.0i for the polarisation that absorbs most. By 5 eV that cross-section has risen further, to 41. The sphere's plasmon needs ε₁ near −3.5 and a small ε₂.", "From 0.61 eV to 0.70 eV the crystal is hyperbolic: ε₁ is negative for one polarisation and positive for another, and in both larger in size than ε₂. The loss matters least at 0.65 eV, where ε is 2.8 + 1.6i across c and −5.9 + 3.1i along c. Its lower end is set by the positive ε₁, and just beyond it ε is 1.5 + 1.6i across c. Its upper end is set by the negative ε₁, and just beyond it ε is −2.9 + 3.0i along c."]}, "run_times": {"this_property": ["r²SCAN+rVV10 single point with independent-particle optics (14 atoms, 6×6×6 k-mesh, 166 bands, k·p interpolation between the k-points): 52 s on 16 vCPUs (AMD EPYC)."]}}